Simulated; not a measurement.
{"formula": "Ge2Sb2Se5", "space_group": "P-3m1", "property": "Seebeck coefficient against doping and temperature", "of": {"carriers": "holes"}, "method": {"name": "Boltzmann equation at a constant relaxation time, on r²SCAN's bands with spin–orbit coupling and without rVV10", "program": "The DFT code and BoltzTraP2 26.3.1", "known_error": "In our tests on 18 doped crystals with gaps under 1 eV in r²SCAN, it missed 76 measured coefficients by 24 μV/K in the median, and nine in ten by under 100. Our checks add no k-points between the lines that a note describes, so a value can occasionally be off by several times what they show, above all where many bands cross near an edge, as in a supercell."}, "notes": ["Each mass is that of one parabolic band with as many holes and the same conductivity or Seebeck coefficient. Those are of the holes alone, and count the undoped crystal's own among them.", "The values without an axis are for grains of all orientations side by side.", "While one sign of carrier conducts, the coefficient depends on how the relaxation time changes with energy, and not on its length. The second set of values has scattering in proportion to the density of states, which in doped crystals missed measurements by more, nearly always falling short, and sometimes had the wrong sign.", "Doping only moves the Fermi level in the static crystal's bands, which is crude at 10²¹ per cm³. Phonon drag and polarons are left out, and whether the crystal can be so doped or so heated isn't calculated."], "caution": "Some of these results are doubtful; see the notes after them.", "values": {"net_doping_per_cm3": [1e+18, 1e+19, 1e+20, 1e+21], "seebeck_coefficient_microvolt_per_K": {"300 K": [315, 168, 117, 53], "600 K": [249, 338, 208, 92], "900 K": [80, 248, 268, 120]}, "seebeck_coefficient_with_scattering_by_density_of_states_microvolt_per_K": {"300 K": [230, 67, 3, 2], "600 K": [114, 159, 38, 8], "900 K": [-15, 75, 89, 20]}, "seebeck_coefficient_by_axis_microvolt_per_K": {"a": {"300 K": [315, 164, 110, 54], "600 K": [209, 325, 201, 95], "900 K": [40, 217, 264, 124]}, "c": {"300 K": [315, 189, 138, 52], "600 K": [423, 380, 229, 85], "900 K": [253, 353, 279, 110]}}, "conductivity_over_relaxation_time_1e18_per_ohm_m_s": {"300 K": [0.13, 1.2, 10, 72], "600 K": [0.22, 1.0, 8.9, 64], "900 K": [1.1, 1.3, 7.5, 56]}, "conductivity_over_relaxation_time_by_axis_1e18_per_ohm_m_s": {"a": {"300 K": [0.16, 1.5, 11, 75], "600 K": [0.26, 1.2, 9.8, 68], "900 K": [1.3, 1.6, 8.2, 60]}, "c": {"300 K": [0.073, 0.65, 7.8, 67], "600 K": [0.12, 0.71, 7.1, 57], "900 K": [0.62, 0.93, 6.1, 47]}}, "undoped_seebeck_coefficient_microvolt_per_K": {"300 K": 12, "600 K": 71, "900 K": 55}, "undoped_seebeck_coefficient_with_scattering_by_density_of_states_microvolt_per_K": {"300 K": 27, "600 K": -2, "900 K": -26}, "undoped_seebeck_coefficient_by_axis_microvolt_per_K": {"a": {"300 K": -24, "600 K": 24, "900 K": 15}, "c": {"300 K": 231, "600 K": 326, "900 K": 233}}, "undoped_conductivity_over_relaxation_time_1e18_per_ohm_m_s": {"300 K": 0.0041, "600 K": 0.19, "900 K": 1.1}, "undoped_conductivity_over_relaxation_time_by_axis_1e18_per_ohm_m_s": {"a": {"300 K": 0.0052, "600 K": 0.24, "900 K": 1.3}, "c": {"300 K": 0.0017, "600 K": 0.088, "900 K": 0.6}}, "undoped_carriers_of_each_sign_per_cm3": {"300 K": 1.5e+16, "600 K": 9.6e+17, "900 K": 7.1e+18}, "fermi_level_below_the_valence_band_top_eV": {"300 K": [-0.02, 0.06, 0.18, 0.36], "600 K": [-0.11, -0.01, 0.14, 0.34], "900 K": [-0.14, -0.1, 0.07, 0.31]}, "conductivity_mass_in_electron_masses": {"300 K": [0.21, 0.23, 0.28, 0.39], "600 K": [0.27, 0.28, 0.32, 0.44], "900 K": [0.35, 0.36, 0.38, 0.51]}, "seebeck_mass_in_electron_masses": {"300 K": [0.25, 0.34, 0.94, 1.8], "600 K": [0.66, 0.73, 1.1, 1.6], "900 K": [1.1, 1.1, 1.3, 1.5]}, "highest_power_factor_over_relaxation_time_1e10_W_per_m_K2_s": {"300 K": 22, "600 K": 60, "900 K": 86}, "doping_at_that_power_factor_per_cm3": {"300 K": 6e+20, "600 K": 6e+20, "900 K": 6e+20}, "seebeck_coefficient_at_that_power_factor_microvolt_per_K": {"300 K": 66, "600 K": 121, "900 K": 154}, "with_a_coefficient_of_at_least_100_microvolt_per_K": {"highest_power_factor_over_relaxation_time_1e10_W_per_m_K2_s": {"300 K": 16}, "doping_at_that_power_factor_per_cm3": {"300 K": 2e+20}, "seebeck_coefficient_at_that_power_factor_microvolt_per_K": {"300 K": 101}}, "gap_of_these_bands_eV": 0.26}, "structure": {"cell": {"a": 3.997, "c": 16.174}, "sites": [["Ge", "2d", "1/3", "2/3", 0.0998], ["Sb", "2c", 0, 0, 0.3156], ["Se", "1a", 0, 0, 0], ["Se", "2d", "1/3", "2/3", 0.4114], ["Se", "2d", "1/3", "2/3", 0.8027]], "relaxed_in": "r²SCAN+rVV10", "starting_structure": "a calculated one, made by putting other elements into a structure from the Materials Project or the Crystallography Open Database and relaxing it with the learned potential PET-OMat"}, "ground_state": {"method": "r²SCAN+rVV10", "program": "dft", "energy_above_hull_meV_per_atom": 41, "magnetic_order": "none"}, "notes_on_the_results": {"notes": ["The undoped crystal's own electrons and holes change the coefficient by 10 μV/K or more up to 10¹⁸ per cm³ at 600 K and up to 10¹⁹ at 900 K, and the second set's often at heavier doping and lower temperature too. Those values hang on the gap, and on giving electrons and holes the same relaxation time. r²SCAN usually makes a gap too narrow. HSE06 gives these bands a gap of 0.38 eV.", "The bands have a gap of 0.26 eV, against a gap of 0.33 eV without spin–orbit coupling.", "The sums count the calculated bands' states within 1.2 eV of the band edges, with BoltzTraP2's limit on the Fermi function's argument (fd._FD_XMAX) set to 60. For the second set, our script finds the mean squared velocity at each energy in bins of 0.005 meV, on up to eight randomly shifted k-meshes.", "BoltzTraP2 interpolated the bands from 1,616 k-points that symmetry leaves distinct, and misses further points near the edges by about 1 meV. The crystal's lattice planes lie up to 16.2 Å apart, so each k-point near a band edge was put on a line of 16 across the zone, at right angles to those planes. As a check, the sums were repeated with lines of half as many, and with a Fourier series that is smoother from one line to the next, and on a coarser mesh of the interpolated bands, each time with other random shifts. That changes the given tables of Seebeck coefficients and conductivities by 2% or less, with a coefficient's size taken as at least 86 μV/K and at most 500.", "The undoped values hang on the gap, and the coefficient above all on the assumption that electrons and holes have the same relaxation time. At 600 and 900 K the two sets disagree even in its sign, so the bands alone don't settle it. At 300 K they hold only for a perfect crystal, since a real one's defects can outnumber so few carriers.", "The highest power factor is sought among the dopings of 10¹⁷ to 10²¹ per cm³ that give the coefficient the carriers' own sign, and leave the Fermi level within 0.5 eV of the gap. At 300 K its coefficient is under 100 μV/K in size, so the carriers' own conduction of heat would leave a poor thermoelectric.", "The remaining notes are on the crystal's structure and ground state.", "In r²SCAN+rVV10, a gap as narrow as this crystal's is often half the real one, or less."]}, "run_times": {"this_property": ["r²SCAN single point, 2 runs (9 atoms): 6 s (72 k-points) and 9 s (225 k-points) on 4 vCPUs (AMD EPYC).", "r²SCAN single point with band energies, 3 runs (9 atoms, 144 k-points): from 8 s (bands at 4 k-points) to 16 s (bands at 95 k-points) on 4 vCPUs (AMD EPYC), summing to 35 s.", "r²SCAN+SOC single point with band energies, 4 runs (9 atoms, 144 k-points): from 10 s (bands at 3 k-points) to 32 s (bands at 92 k-points) on 16 vCPUs (AMD EPYC), summing to 82 s.", "r²SCAN+SOC single point with band energies, 6 runs (9 atoms, 144 k-points): from 47 s to 7.5 min (both of those: bands at 240 k-points) on 16 vCPUs, summing to 14 min.", "BoltzTraP2, band interpolation and Boltzmann transport, 4 runs (9 atoms, 10 bands): from 34 s (816 irreducible k-points) to 86 s (1,616 irreducible k-points) on 4 vCPUs (AMD EPYC), summing to 3.9 min.", "Together these used 4.5 vCPU-hours."]}}